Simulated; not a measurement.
{"formula": "C14H19N3O3", "space_group": "P-1", "property": "refractive index and optical absorption", "method": {"name": "r²SCAN+rVV10 by independent particles, moved to HSE06's gap, without excitons, local fields, phonons or spin–orbit coupling", "program": "dft", "known_error": "In our tests on three crystals of molecules or rare-gas atoms the refractive index was 6 to 9% too high, partly because their relaxed cells are denser than the measured ones."}, "notes": ["Local fields, which are strong in a molecule or a molecular ion, would lower the index most along its bonds, and can halve the birefringence, though they hardly changed a carbonate's.", "The onsets rest on HSE06's gap, which is too narrow in such crystals, and leave out excitons, which lower a real edge and so take back much of that error, or reverse it. In our two tests, that gap lay 0.3 and 0.4 eV above the measured edge of absorption.", "Coordinates of k are in the reciprocal axes of the conventional cell.", "The remaining notes are on the crystal's structure and ground state.", "In a crystal of molecules, the gap in r²SCAN+rVV10 was typically 35 to 45% narrower than by G₀W₀ in our tests."], "values": {"refractive_index_at_long_wavelengths": 1.66, "electronic_permittivity": 2.75, "refractive_index_at_589_nm": 1.69, "refractive_index_at_589_nm_by_polarisation": {"at 37° from c": 1.56, "at 21° from b": 1.74, "at 36° from a": 1.76}, "birefringence_at_long_wavelengths": 0.175, "birefringence_at_589_nm": 0.198, "abbe_number": 34, "onset_of_direct_absorption_at_1_per_μm_eV": 4.37, "onset_above_band_gap_eV": 0.11, "onset_of_direct_absorption_at_10_per_μm_eV": 4.69, "direct_absorption_at_589_nm_per_μm": 0, "efficiency_of_an_ideal_solar_cell_0.5_μm_thick_by_direct_absorption_percent": 0.0}, "structure": {"cell": {"a": 7.374, "b": 8.368, "c": 11.727, "alpha": 73.66, "beta": 85.03, "gamma": 73.99}, "sites": [["C", "2i", 0.0458, 0.305, 0.1571], ["C", "2i", 0.055, 0.4155, 0.2367], ["C", "2i", 0.1331, 0.8711, 0.6864], ["C", "2i", 0.1002, 0.8952, 0.8994], ["C", "2i", 0.1187, 0.8581, 0.3504], ["C", "2i", 0.1251, 0.7733, 0.8192], ["C", "2i", 0.271, 0.9651, 0.8978], ["C", "2i", 0.308, 0.6294, 0.853], ["C", "2i", 0.3127, 0.3641, 0.5721], ["C", "2i", 0.3236, 0.7811, 0.3778], ["C", "2i", 0.4076, 0.2085, 0.5469], ["C", "2i", 0.4193, 0.6279, 0.3506], ["C", "2i", 0.4494, 0.8179, 0.9321], ["C", "2i", 0.4802, 0.6982, 0.851], ["H", "2i", -0.0449, 0.6219, 0.936], ["H", "2i", -0.0273, 1.001, 0.8747], ["H", "2i", 0.0216, 0.6485, 0.2404], ["H", "2i", 0.077, 0.8216, 0.9903], ["H", "2i", 0.1747, 0.1994, 0.172], ["H", "2i", 0.1399, 0.0783, 0.3804], ["H", "2i", 0.1826, 0.7787, 0.6335], ["H", "2i", 0.2304, 0.952, 0.6726], ["H", "2i", 0.1655, 0.4233, 0.5494], ["H", "2i", 0.2457, 0.0472, 0.9585], ["H", "2i", 0.2893, 0.0489, 0.8095], ["H", "2i", 0.2888, 0.5518, 0.9435], ["H", "2i", 0.3298, 0.5445, 0.7946], ["H", "2i", 0.3364, 0.1432, 0.5047], ["H", "2i", 0.3467, 0.5622, 0.3094], ["H", "2i", 0.396, 0.411, 0.1213], ["H", "2i", 0.4288, 0.1304, 0.0707], ["H", "2i", 0.4359, 0.7432, 0.0244], ["H", "2i", 0.5103, 0.7673, 0.7599], ["O", "2i", 0.0115, 0.5833, 0.1826], ["O", "2i", 0.0219, 0.7756, 0.3218], ["O", "2i", 0.0997, 0.3569, 0.3412], ["N", "2i", 0.0503, 1.0198, 0.3576], ["N", "2i", 0.3981, 0.4444, 0.6251], ["N", "2i", 0.4116, 0.8653, 0.4268]], "relaxed_in": "r²SCAN+rVV10", "starting_structure": "a measured one from the Crystallography Open Database"}, "ground_state": {"method": "r²SCAN+rVV10", "program": "dft", "energy_above_hull_meV_per_atom": 152, "magnetic_order": "none"}, "notes_on_the_results": {"notes": ["Every transition is moved up by 1.22 eV, which makes the least direct gap 4.29 eV, as in HSE06. The band gap in HSE06 is 4.26 eV, and without phonons nothing is absorbed between the two.", "The transition across r²SCAN+rVV10's least direct gap, at the zone-boundary point k = (0, 0.5, 0), is forbidden or nearly so: its Kane energy 2|p|²/m is under 0.01 eV. The first transition at that point whose mean Kane energy is 1 eV or more lies 0.86 eV higher.", "Some polarisation reaches 1 per μm at 4.35 eV, and at 4.73 eV all of them do, a spread of 0.39 eV. The first polarisation lies at 46° from b and the last nearly perpendicular to the ab plane, 54° apart.", "Up to 11 eV, the mean ε₂, smoothed by 0.1 eV, has 5 peaks, of which the lowest in energy and the most prominent are 1.7 at 5.3 eV, 1.9 at 5.8 eV, 1.2 at 7.1 eV and 2.1 at 7.9 eV.", "The remaining notes are on the crystal's structure and ground state.", "Its volume ends 7% smaller than in the measured structure from which it began. The calculation leaves out thermal and zero-point expansion."]}, "run_times": {"this_property": ["HSE06 single point with band energies (78 atoms, 12 k-points, bands at 6 k-points): 43 s on 32 vCPUs (Intel Xeon).", "r²SCAN+rVV10 single point with independent-particle optics (78 atoms, 32 k-points, 281 bands, k·p interpolation between the k-points): 2.0 min on 16 vCPUs (Intel Xeon).", "r²SCAN+rVV10 single point with independent-particle optics (78 atoms, 32 k-points, 1 k-point for the optics, 105 empty bands): 73 s on 16 vCPUs (Intel Xeon).", "Together these used 75 vCPU-minutes."]}}